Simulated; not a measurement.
{"formula": "LaY3Mn4Si4", "space_group": "P4mm", "property": "magnetic moments under pressure", "method": {"name": "r²SCAN, from cells of slightly less and more volume with the shape and atoms relaxed, at 0 K", "program": "dft", "known_error": "In our tests of r²SCAN on three strongly magnetic metals, the net moment's fall with pressure was within 12% of the measured one in two of them, but three times too small in YFe₂, and in 29 crystals whose d ln m/d ln V was 1 or more, another meta-GGA found no magnetic order in half, and typically differed by a factor of two in the rest."}, "notes": ["r²SCAN can give V, Cr or Mn moments that are too large, or that the real metal lacks, and may then make it far too soft. In one test, on ten metals in which a third or more of the atoms were of those elements and had at least 1 μB, three bulk moduli were 24 to 43% below the measured ones, and the rest within 18%.", "The remaining notes are on the crystal's structure and ground state.", "r²SCAN can give a metal moments that are too large, or that the real one lacks, and can choose the wrong order.", "r²SCAN's large moments on Mn made several metals' volumes over 5% too large in our tests."], "values": {"log_moment_slope_with_log_volume": 0.57, "hydrostatic_bulk_modulus_GPa": 78.6}, "structure": {"cell": {"a": 4.068, "c": 14.543}, "sites": [["La", "1a", 0, 0, 0], ["Y", "1a", 0, 0, 0.5024], ["Y", "1b", 0.5, 0.5, 0.1668], ["Y", "1b", 0.5, 0.5, 0.6537], ["Mn", "2c", 0.5, 0, 0.334], ["Mn", "2c", 0.5, 0, 0.822], ["Si", "1a", 0, 0, 0.2278], ["Si", "1a", 0, 0, 0.7149], ["Si", "1b", 0.5, 0.5, 0.4417], ["Si", "1b", 0.5, 0.5, 0.9258]], "relaxed_in": "r²SCAN", "starting_structure": "a calculated one from the Materials Project"}, "ground_state": {"method": "r²SCAN", "program": "dft", "energy_above_hull_meV_per_atom": 12, "magnetic_order": "antiferromagnetic"}, "notes_on_the_results": {"notes": ["With 2% less and more volume (steps of 0.02 in ln V), and the shape and atoms relaxed, in the same magnetic order, the pressure changes by +1.64 and −1.50 GPa, which is a bulk modulus of 78.6 GPa. Each 1% of volume changes a by 0.30% and c by 0.39%.", "The integral of the spin density's size, which is 1.50 μB per atom, changes by −1.18% when squeezed and by +1.10% when stretched, so d ln m/d ln V is 0.57."]}, "run_times": {"this_property": ["r²SCAN relaxation in a fixed cell, 5 runs (24 atoms, 196 k-points, spin-polarised): from 76 s (1 step) to 2.5 min (4 steps) on 16 vCPUs (AMD EPYC), summing to 9.2 min."]}}